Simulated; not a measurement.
{"formula": "Pd7SnGe2", "space_group": "I4/mmm", "property": "plasma frequency and Fermi velocity", "method": {"name": "r²SCAN", "program": "The DFT code and BoltzTraP2 26.3.1", "known_error": "In our tests on 28 metals, its plasma frequencies missed the measured ones by 13% in the median and were mostly too high, most of all in the magnets Fe and FeSn, at 1.7 and 2.6 times the measured."}, "notes": ["BoltzTraP2 interpolated the bands from 302 irreducible k-points. The sums over the Fermi surface are at 300 K, without spin–orbit coupling. The plasma frequency is Drude's, unscreened. All electrons are taken to have one mean free path λ, which isn't calculated. Correlations that make electrons heavier are left out."], "structure": {"cell": {"a": 4.028, "c": 19.969}, "sites": [["Pd", "2a", 0, 0, 0], ["Pd", "4d", 0, 0.5, 0.25], ["Pd", "8g", 0, 0.5, 0.1008], ["Sn", "2b", 0, 0, 0.5], ["Ge", "4e", 0, 0, 0.1737]], "relaxed_in": "r²SCAN", "starting_structure": "a calculated one from the Alexandria database"}, "values": {"plasma_frequency_eV": 5.24, "rms_fermi_velocity_1e5_m_per_s": 7.72, "resistivity_times_mean_free_path_1e-16_ohm_m2": 14.2, "lowest_plasma_frequency_eV": 5.07, "highest_plasma_frequency_eV": 5.56, "resistivity_times_mean_free_path_along_best_axis_1e-16_ohm_m2": 12.2, "resistivity_times_mean_free_path_along_worst_axis_1e-16_ohm_m2": 15.5}, "ground_state": {"method": "r²SCAN", "program": "dft", "energy_above_hull_meV_per_atom": 30, "magnetic_order": "none"}, "notes_on_the_results": {"notes": ["The plasma frequency is 5.07 eV in the ab plane and 5.56 along c, with a root mean square of 5.24. On their own k-mesh, these sums have 0.29 states per eV and atom at the Fermi level.", "The resistivity times λ is 15.5 × 10⁻¹⁶ Ω m² in the ab plane and 12.2 along c, with a harmonic mean of 14.2."]}, "run_times": {"this_property": ["r²SCAN single point with band energies (10 atoms, 288 k-points, bands at 60 k-points): 64 s on 4 vCPUs (Intel Xeon).", "r²SCAN single point with band energies, 4 runs (10 atoms, 288 k-points): from 9 s (bands at 157 k-points) to 19 s (bands at 320 k-points) on 16 vCPUs (AMD EPYC), summing to 63 s.", "BoltzTraP2, band interpolation and Boltzmann transport, 3 runs (10 atoms): from 6 s (8 bands, 60 irreducible k-points) to 8 s (8 bands, 302 irreducible k-points) on 4 vCPUs (AMD EPYC), summing to 21 s.", "Together these used 22 vCPU-minutes."]}}